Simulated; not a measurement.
{"formula": "Fe3Co", "space_group": "Fm-3m", "property": "Raman spectrum", "method": {"name": "harmonic modes at Γ, from force constants by displacements in r²SCAN", "program": "The DFT code, with our own scripts for the modes and their symmetries", "known_error": "In our tests on 8 metals, half of 23 measured Raman lines were met within 2.1%, but three were 13 to 15% off."}, "notes": ["The lines' areas aren't calculated.", "Scattering by magnons is left out.", "The k-points can move a metal's low modes far: in our tests a denser mesh raised one by half in one metal, and made a large imaginary one real in another.", "The remaining notes are on the crystal's structure and ground state.", "r²SCAN puts the magnetic metals Cr, Fe and Co too low in energy beside many of their compounds, so one that has been made can seem unstable, most of all where that element is among its competing phases.", "r²SCAN can give a metal moments that are too large, or that the real one lacks, and can choose the wrong order."], "caution": "Some of these results are doubtful; see the notes after them.", "values": {"lines_allowed_by_symmetry": 1, "strongest_line_cm-1": 254, "strongest_line_percent_of_area": null, "strongest_line_efficiency_1e-9_per_cm_per_sr": null, "total_efficiency_1e-9_per_cm_per_sr": null, "lines": [{"frequency_cm-1": 254, "symmetry": "T2g", "kinetic_energy_and_motion": "Fe 100%"}], "optical_modes_by_where_symmetry_allows_them": {"Raman": "T2g", "infrared": "2T1u"}}, "structure": {"cell": {"a": 5.676}, "sites": [["Fe", "4a", 0, 0, 0], ["Fe", "8c", 0.25, 0.25, 0.25], ["Co", "4b", 0.5, 0.5, 0.5]], "relaxed_in": "r²SCAN", "starting_structure": "an ordered model of a disordered alloy, made by putting other elements into a structure from the Materials Project or the Crystallography Open Database and relaxing it with the learned potential PET-OMat"}, "ground_state": {"method": "r²SCAN", "program": "dft", "energy_above_hull_meV_per_atom": 17, "magnetic_order": "ferromagnetic"}, "notes_on_the_results": {"notes": ["In r²SCAN the crystal has no gap, so any laser would be in resonance.", "A separate calculation of its harmonic spectrum, by frozen waves, found no imaginary mode at its own wavevectors.", "The remaining notes are on the crystal's structure and ground state.", "Another structure of this formula, one from the Materials Project in space group P4/mmm, lies 11 meV per atom below the crystal."]}, "run_times": {"this_property": ["r²SCAN finite-difference Γ-point phonons with their ground state (4 atoms, 16×16×16 k-mesh, spin-polarised): 74 s on 16 vCPUs (AMD EPYC)."]}}